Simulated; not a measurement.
{"formula": "LaYIn4", "space_group": "Imm2", "property": "Bader charges", "method": {"name": "r²SCAN, with Bader's analysis of the density", "program": "our DFT code", "known_error": "In our tests on over 100 crystals, our DFT code's and VASP's mean charges of an element differed by 0.01 e in the median, and by about 0.3 e at most, in perchlorates, where our DFT code's match a calculation with all the electrons."}, "notes": ["A Bader charge is not an oxidation state: in a salt it's usually smaller, and in an alloy it also counts how the atoms share the space.", "Our own script averages the atoms' charges, and gives any maximum of the density on a bond between two like atoms of a non-metal or metalloid to those atoms.", "Electrons between the atoms, as in an electride, count as an atom's unless the density has a maximum there."], "caution": "The crystal's structure or ground state is in some doubt; see the notes after the results.", "structure": {"cell": {"a": 4.713, "b": 7.548, "c": 9.15}, "sites": [["La", "2a", 0, 0, 0], ["Y", "2b", 0, 0.5, 0.1226], ["In", "4d", 0, 0.1975, 0.397], ["In", "4d", 0, 0.294, 0.7135]], "relaxed_in": "r²SCAN", "starting_structure": "a calculated one from the Alexandria database"}, "values": {"mean_charges_e": {"La": 1.27, "Y": 1.49, "In": -0.69}, "mean_basin_volumes_Å3": {"La": 25.3, "Y": 19.8, "In": 29.4}}, "ground_state": {"method": "r²SCAN", "program": "our DFT code", "energy_above_hull_meV_per_atom": 28, "magnetic_order": "ferromagnetic", "kind_of_order_is_decided_in_this_method": false}, "notes_on_the_results": {"notes": ["The remaining notes are on the crystal's structure and ground state.", "The magnetic order is undecided, since the lowest states are too close to rank with confidence. DFT often gives a metal weak moments that the real one lacks, so this one's may not be real."]}, "run_times": {"this_property": ["Our DFT code, r²SCAN single point with Bader charges (6 atoms, 576 k-points, spin-polarised): 45 s on 16 vCPUs (AMD EPYC)."]}}